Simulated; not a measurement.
{"material": "amorphous Sb₉Ge₈Te₈₃", "nominal_atomic_percent": {"Ge": 8.0, "Sb": 9.0, "Te": 83.0}, "how_its_cells_were_made": "A learned potential (a NEP) cooled 6 melts of about 100 atoms (starting temperature 1200 K) at 0.7 K/ps, under 0.3 GPa, and another, PET-MAD, annealed them. VASP, in r²SCAN+rVV10 without spin, then relaxed each glass's atoms and volume at 0 K. The melts were cooled under a load, which was chosen to bring six trial glasses near their measured densities. So fast a quench leaves more disorder than a real glass has, and the composition may really crystallise or unmix.", "cell": "Number 5 of 6. One cell's values scatter about the glass's.", "atoms_in_the_cell": {"Ge": 8, "Sb": 10, "Te": 85}, "structure": {"method": "A learned potential's quench, last relaxed in r²SCAN+rVV10 by our DFT code.", "cubic_cell_side_angstrom": 15.508, "positions_angstrom": {"Ge": [[0.05, 12.64, 8.82], [10.17, 11.29, 12.07], [9.04, 2.79, 7.2], [13.48, 9.57, 6.59], [0.49, 14.5, 12.04], [13.52, 13.94, 14.36], [5.98, 4.78, 7.94], [14.32, 6.94, 3.36]], "Sb": [[2.52, 3.87, 2.8], [7.38, 9.01, 12.78], [13.72, 5.12, 11.78], [4.02, 4.86, 14.6], [7.29, 10.65, 2.58], [10.94, 12.61, 2.83], [1.31, 12.66, 0.29], [1.12, 9.41, 8.6], [5.69, 1.02, 10.3], [10.15, 6.77, 11.24]], "Te": [[3.31, 2.01, 8.81], [3.51, 10.04, 13.33], [5.97, 14.3, 8.57], [1.14, 0.71, 1.21], [7.02, 6.12, 11.82], [2.78, 6.71, 1.89], [8.6, 0.61, 5.82], [0.31, 8.42, 14.04], [11.57, 13.36, 11.1], [7.16, 7.62, 2.04], [4.33, 12.8, 15.43], [7.93, 15.4, 12.22], [11.06, 14.78, 7.18], [10.75, 2.97, 2.3], [0.83, 7.55, 10.84], [9.5, 6.3, 8.43], [3.54, 15.15, 7.31], [13.75, 14.53, 3.71], [1.77, 2.79, 11.63], [14.76, 7.27, 7.1], [8.25, 13.29, 3.78], [4.75, 10.99, 7.49], [10.72, 15.06, 1.28], [13.46, 9.22, 2.53], [11.54, 3.27, 8.03], [1.06, 1.29, 5.87], [11.11, 4.02, 11.81], [13.6, 0.05, 6.49], [5.44, 8.78, 15.03], [11.03, 3.33, 15.03], [7.94, 11.22, 6.94], [14.94, 0.6, 13.85], [4.65, 2.99, 1.15], [11.95, 9.94, 13.45], [9.8, 10.54, 1.25], [8.4, 2.86, 14.28], [13.62, 10.79, 8.94], [6.79, 3.75, 3.65], [0.94, 7.32, 4.86], [6.0, 1.58, 5.18], [6.62, 12.83, 11.57], [3.08, 10.67, 3.53], [4.87, 14.22, 2.24], [4.17, 0.04, 14.2], [6.91, 7.18, 8.78], [7.68, 14.74, 1.47], [1.02, 4.14, 5.82], [14.7, 10.85, 4.63], [5.32, 10.08, 11.09], [13.62, 7.07, 15.09], [12.42, 5.91, 4.97], [14.17, 1.37, 2.31], [8.28, 4.9, 5.8], [10.75, 11.7, 6.32], [3.59, 5.07, 9.32], [14.83, 3.13, 10.12], [3.19, 14.36, 11.91], [14.78, 12.25, 12.76], [12.77, 7.31, 10.24], [4.81, 2.76, 12.82], [3.67, 8.47, 7.5], [3.75, 4.37, 5.25], [11.07, 8.92, 5.88], [1.14, 12.28, 6.54], [2.66, 0.85, 3.64], [9.72, 15.16, 10.02], [10.21, 7.87, 14.1], [7.45, 5.46, 14.56], [9.29, 9.63, 10.29], [4.94, 12.2, 4.89], [1.61, 13.0, 3.04], [1.68, 9.83, 0.55], [10.98, 14.41, 14.04], [4.82, 7.67, 3.53], [13.8, 12.76, 1.15], [10.71, 5.7, 2.75], [14.81, 5.29, 1.35], [12.97, 2.91, 5.72], [8.16, 11.85, 13.74], [1.22, 4.36, 13.9], [7.65, 3.15, 9.49], [7.7, 9.23, 5.02], [3.41, 6.91, 11.41], [14.99, 15.05, 9.65], [1.87, 11.57, 10.41]]}}, "density": {"method": "The volume that VASP's r²SCAN+rVV10 gave after the learned potential's quench.", "known_error": "It was about 4% under the measured density in 32 chalcogenide glasses and films.", "g_per_cm3": 5.63}, "thermal_conductivity": {"method": "Calculated by the harmonic theory of Allen and Feldman, in r²SCAN+rVV10 without spin, by our plane-wave PAW DFT code. That relaxed the cell's atoms again at its volume, to 0.003 eV/Å, and found its force constants by perturbation theory, at 300 eV and Γ. They were interpolated to 4×4×4 wavevectors. The long-ranged forces of the Born charges are left out in this cell, where the filled and empty levels at that k-point, which may be a defect's, lie within 0.5 eV, and the levels there are smeared by 0.05 eV. A mode's diffusivity sums its couplings to the others by the heat flux, and we gave that sum's delta function a Gaussian's standard deviation of 0.25 meV, which is four spacings of the lower half of the modes. The modes have Bose–Einstein statistics, and the structure is frozen at every temperature. Anharmonicity, the long free paths of sound waves, any electrons' heat and a film's interfaces are left out.", "known_error": "It usually reads low, and it failed its check on changes. For about 35 chalcogenide glasses and films at room temperature, it gave a median of about 0.75 of the measured value, and 0.6 to 1.15 for eight in ten. Most bulk selenides read about 0.7, as did Ge₂Sb₂Te₅, the best-measured film, while one laboratory's films and two Te-rich glasses mostly read high. It followed the changes among bulk Ge–Ga–Se glasses, but among like tellurides it did worse than assuming none. Other temperatures are unchecked, and many such glasses soften or crystallise below 600 K.", "at_300_k_w_per_m_k": 0.128, "along_x_y_and_z_at_300_k_w_per_m_k": [0.137, 0.122, 0.126], "by_temperature_w_per_m_k": {"100 K": 0.122, "150 K": 0.126, "200 K": 0.127, "250 K": 0.128, "300 K": 0.128, "400 K": 0.129, "500 K": 0.129, "600 K": 0.129}}, "run_times": ["r²SCAN+rVV10 relaxation, perturbation theory and Allen–Feldman sums in our DFT code (103 atoms): 3,562 s on 16 vCPUs (AMD EPYC)."]}